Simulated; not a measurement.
{"formula": "BaGa2As2", "space_group": "P2_1/c", "property": "point defect", "of": {"defect": "N on As's site", "site": ["As", "4e", 0.2881, 0.1106, 0.9695]}, "method": {"name": "r²SCAN+rVV10 supercell at one k-point, searched from several starting structures in PBEsol, corrected for its size, and set against HSE06's band edges", "program": "VASP 6.6.1, with our DFT code for the band edges and the permittivity, and pydefect 0.10.1 for the correction", "known_error": "This sort of defect wasn't checked systematically, but donors' levels deeper than 0.1 eV were 0.4 eV from measured ones on average, and anion vacancies' 0.6 eV; formation energies were 0.5 eV off for Schottky and Frenkel pairs, nearly all in halides, and a like calculation of neutral oxygen vacancies was 0.8 eV off."}, "notes": ["Charges from +2 to −4 were calculated, in a supercell of 60 atoms whose images lie 9.9 Å apart. There, at one mean-value k-point, away from Γ, VASP relaxed 29 defect structures with PBEsol, and then, with r²SCAN+rVV10, the best at each charge that the defect held. A relaxation stops, often at its first step in the second functional, once it is predicted to gain under 4 meV more in the first or 8 meV in the second, and that gain is counted. One that runs out of steps may have up to 50 meV left. The size correction (after Kumagai and Oba) uses a static permittivity of 18 to 21 by axis. Of two sites it is on the one that is lowest at a charge of 0, by 0.15 eV in PBEsol. Its other charges were started only there, and on another site its levels may differ.", "N₂ is taken as no richer than at 1000 K and 1 bar, and all else is at 0 K.", "The remaining notes are on the crystal's structure and ground state.", "The gap in r²SCAN+rVV10 is typically 20 to 30% too narrow, by our tests."], "caution": "Some of these results are doubtful; see the notes after them.", "values": {"host_band_gap_eV": 1.73, "stable_charges": [0, -2], "further_charges_may_be_stable": true, "transition_levels": [{"charges": "0/-2", "above_valence_band_eV": 1.41, "below_conduction_band_eV": 0.32}], "formation_energy_with_fermi_level_at_valence_band_top_eV": {"0": 1.5, "-1": 2.99, "-2": 4.32, "-3": 6.52, "-4": 7.97}, "formation_energy_with_fermi_level_in_mid_gap_eV": 1.5, "growth_for_these_energies": {"favours_the_defect": "most", "chemical_potentials_from_elements_at_0_K_eV": {"N": -1.26, "As": -0.88}, "in_equilibrium_with": ["solid BaGa₄ from the Materials Project", "solid Ba₇Ga₄As₉ from the Materials Project", "solid GaN from the Materials Project"]}, "capture_of_a_carrier": {"charge_before": -2, "captures": "hole", "zero_phonon_line_eV": 1.33, "relaxation_energy_eV": 0.37, "mean_phonon_energy_meV": 20, "huang_rhys_factor": 18.7, "classical_barrier_to_nonradiative_capture_eV": 0.61, "emission_peak_if_radiative_eV": 0.95, "emission_width_at_300_K_eV": 0.33}}, "structure": {"cell": {"a": 7.475, "b": 9.888, "c": 7.627, "beta": 115.39}, "sites": [["Ba", "4e", 0.0867, 0.1009, 0.2808], ["Ga", "4e", 0.4378, 0.0137, 0.7593], ["Ga", "4e", 0.4446, 0.7101, 0.8691], ["As", "4e", 0.2351, 0.6805, 0.0488], ["As", "4e", 0.2881, 0.1106, 0.9695]], "relaxed_in": "r²SCAN+rVV10", "starting_structure": "a measured one from the Crystallography Open Database"}, "ground_state": {"method": "r²SCAN+rVV10", "program": "our DFT code", "energy_above_hull_meV_per_atom": 0, "magnetic_order": "none"}, "notes_on_the_results": {"notes": ["Aligned by the mean electrostatic potential, HSE06's valence-band top lies 0.13 eV below r²SCAN+rVV10's, and its conduction-band bottom 0.15 eV above r²SCAN+rVV10's, whose gap is 1.45 eV with the supercell's settings. Unless it is said below, a deep level stays put while those edges move, so its depth changes by that edge's shift.", "The level (0/−2) takes more than one electron at once, but there the charge −1 lies 0.09 eV higher, so near that a negative U isn't shown.", "At a charge of 0, it has 3 Ga at 2.04 Å, where As had 3 Ga at 2.51 to 2.56 Å, and lies 0.4 Å off the site. At a charge of −2, it has 3 Ga at 1.99 to 2.10 Å, where As had 3 Ga at 2.51 to 2.56 Å, and lies 0.8 Å off the site, and one Ga atom has moved 1.0 Å towards the defect's site.", "At a charge of −4 it or the atoms near it can rearrange, but the best such structure that was found misses being stable by 0.19 eV where it comes nearest: it has 2 Ga at 1.93 Å, where As had 3 Ga at 2.51 to 2.56 Å (of which 1 Ga is now 3.36 Å away), and lies 1.0 Å off the site, and one Ga atom has moved 1.7 Å towards the defect's site.", "At a charge of −2 the defect can capture a hole from the valence-band top, which frees 1.33 eV. The atoms then move, by 5.4 amu^½ Å in mass-weighted distance, and give 0.37 eV to phonons, so the emission peaks at 0.95 eV. Of that relaxation, 0.06 eV is the correction for the cell's size, mostly for the ions' polarisation beyond it. The motion and its forces are only those within the cell. By the forces that set off that motion, the phonons' mean energy is 20 meV, and so the Huang–Rhys factor is 19. That makes the band 0.20 eV wide at half its height in the cold, and 0.33 eV at 300 K. The two states' parabolas cross 0.61 eV up, which is the classical barrier to capture without light. Any error in HSE06's gap passes into these energies. This capture is at the level (−1/−2), 1.33 eV above the valence-band top and 0.40 eV below the conduction-band bottom. That isn't among the levels above, since the state at a charge of −1 misses being stable by 0.09 eV where it comes nearest. In that state, with one unpaired electron and 55% of the atoms' spin on two Ga, one N and one As, it has 3 Ga at 2.02 to 2.08 Å, where As had 3 Ga at 2.51 to 2.56 Å, and lies 0.5 Å off the site. Stiff modes rule the phonons' mean energy, so the Huang–Rhys factor is a lower bound. In our tests in GaN, this method's emission peaks were 0.15 to 0.9 eV too low.", "With the Fermi level at the valence-band top, the formation energy is 2.71 eV at a charge of +2. By these runs that charge is never stable, and in a larger cell the defect may not keep it.", "At a charge of −3, where it isn't stable, the last carriers may be the band's own, which only so small a cell holds near the defect. The size correction reaches 1.7 eV, so the energy at a charge of −4 is less sure. An electron that might trap itself beside it wasn't sought. Only the nearest neighbours are listed, so longer bonds may be left out.", "The remaining notes are on the crystal's structure and ground state.", "Learned potentials relaxed some other structures of this formula and put them higher, and DFT didn't calculate them, so one may still be lower."]}, "run_times": {"this_property": ["Our DFT code, r²SCAN single point, 2 runs (20 atoms): 14 s (3×3×3 k-mesh) and 37 s (90 k-points) on 4 vCPUs.", "Our DFT code, r²SCAN single point with band energies, 4 runs (20 atoms): from 20 s (3×3×3 k-mesh, bands at 26 k-points) to 63 s (3×3×3 k-mesh, bands at 44 k-points) on 4 vCPUs, summing to 2.4 min.", "Our DFT code, r²SCAN single point with band energies, 2 runs (20 atoms, 3×3×3 k-mesh): 9 s (bands at 17 k-points) and 13 s (bands at 44 k-points) on 16 vCPUs (AMD EPYC).", "Our DFT code, HSE06 single point with band energies (20 atoms, 3×3×3 k-mesh, bands at 4 k-points): 3.0 min on 32 vCPUs (AMD EPYC).", "Our DFT code, r²SCAN DFPT Γ-point phonons, permittivity and Born charges with their ground state (20 atoms, 45 k-points, 144-point k-mesh for the density and further k-points of its own for the field's response): 14 s on one H100 GPU.", "pydefect, finite-size charge corrections, 30 runs: 2 to 3 s each on 4 vCPUs (AMD EPYC), summing to 78 s.", "Its runs, timed or not, include those on the perfect crystal, and any on an element, but not those behind its hull of competing phases."]}}